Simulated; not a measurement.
{"formula": "Sr2VO(AsO4)2", "space_group": "Cc", "property": "effective masses", "method": {"name": "r²SCAN+U without spin–orbit coupling or phonons, as the bare bands' conductivity masses, averaged over each edge's carriers at 300 K", "program": "The DFT code and BoltzTraP2 26.3.1"}, "notes": ["A carrier's mass is the harmonic mean over directions.", "The distance to the next band is the least at one k-point, among the states within 0.1 eV of the edge.", "A density-of-states mass is that of one band with both spins which would hold as many carriers.", "The moments are held in their order, which a real crystal may have lost at 300 K. Another order, even of nearly the same energy, can halve or double a heavy mass.", "Values are capped at 50 mₑ. A heavier mass is only rough, and the interpolation's noise can make it far too light.", "These masses can depend strongly on the U, and with the same U two codes differed by a quarter in one of our tests. Real carriers in such a crystal may hop as small polarons, which are left out.", "The remaining notes are on the crystal's structure and ground state.", "r²SCAN+U can choose the wrong magnetic order, or give one to a crystal that really has none.", "A U can give moments to a compound with one d electron that really has none, as it does the metal SrVO₃, and VO₂, whose ions really pair."], "caution": "Some of these results are doubtful; see the notes after them.", "structure": {"cell": {"a": 7.52, "b": 16.302, "c": 6.883, "beta": 120.27}, "sites": [["Sr", "4a", 0, 0.0447, 0], ["Sr", "4a", 0.0018, 0.3756, 0.4964], ["V", "4a", 0.2239, 0.2447, 0.2221], ["As", "4a", 0.0022, 0.4224, 0], ["As", "4a", 0.002, 0.1623, 0.5014], ["O", "4a", 0.1134, 0.1023, 0.7305], ["O", "4a", 0.1415, 0.3606, 0.2302], ["O", "4a", 0.172, 0.2258, 0.48], ["O", "4a", 0.1715, 0.4812, 0.9773], ["O", "4a", 0.3292, 0.0219, 0.5242], ["O", "4a", 0.3383, 0.2702, 0.0203], ["O", "4a", 0.37, 0.1386, 0.2675], ["O", "4a", 0.3865, 0.3983, 0.774], ["O", "4a", 0.5036, 0.2871, 0.5095]], "relaxed_in": "r²SCAN+U (U = 1 eV on V)", "starting_structure": "a calculated one from the Materials Project"}, "values": {"electron_mass_mₑ": 3.5, "electron_masses_by_direction_mₑ": {"along [101]": 1.2, "at 5° from [10−1]": 39, "along b": "over 50"}, "electron_density_of_states_mass_mₑ": 5.2, "effective_density_of_conduction_states_at_300_K_per_cm3": 3e+20, "conduction_bottom_at": "Γ", "distance_to_the_next_conduction_band_of_its_spin_eV": 0.02, "distance_to_the_conduction_bottom_of_the_other_spin_eV": 0.77, "hole_mass_mₑ": 11, "hole_masses_by_direction_mₑ": {"at 3° from [10−1]": 4.1, "at 3° from [101]": "over 50", "along b": "over 50"}, "hole_density_of_states_mass_mₑ": 10, "effective_density_of_valence_states_at_300_K_per_cm3": 8.3e+20, "valence_top_at": "Γ", "distance_to_the_next_valence_band_of_its_spin_eV": 0.0, "distance_to_the_valence_top_of_the_other_spin_eV": 1.17}, "ground_state": {"method": "r²SCAN+U", "program": "dft", "energy_above_hull_meV_per_atom": 0, "magnetic_order": "ferromagnetic", "kind_of_order_is_decided_in_this_method": false}, "notes_on_the_results": {"notes": ["Electrons, whose edge lies at Γ: 1.20 mₑ along [101], 39.1 at 5° from [10−1] and 130 along b, with a harmonic mean of 3.47. Their density-of-states mass, that of one band with both spins which would hold as many carriers as all their valleys do, is 5.19 mₑ. At the edge's own wavevector, the next band of its spin lies 0.09 eV higher. Among the states within 0.1 eV of the edge, that vertical distance falls to about 0.02 eV. The other spin's edge lies about 0.77 eV higher.", "Holes, whose edge lies at Γ: 4.09 mₑ at 3° from [10−1], 78 at 3° from [101] and 170 along b, with a harmonic mean of 11.4. Their density-of-states mass, that of one band with both spins which would hold as many carriers as all their valleys do, is 10.3 mₑ. At the edge's own wavevector, the next band of its spin lies 0.17 eV lower. Among the states within 0.1 eV of the edge, that vertical distance falls to zero. The other spin's edge lies about 1.17 eV lower.", "The gap of these bands, 1.63 eV, is well under HSE06's, 3.24, but HSE06 can overstate the gaps of such compounds, so either may be the nearer.", "The remaining notes are on the crystal's structure and ground state.", "The magnetic order is undecided, since the lowest states are too close to rank with confidence.", "The gap depends on the order: in r²SCAN+U and on the same k-points, another state, with opposed spins and no net moment, has a gap that is 0.09 eV wider."], "on_the_method": {"known_error": "We have no test on magnets or on bands as narrow as its electrons' and holes', whose masses depend strongly on the functional and the U, and whose real carriers often hop as small polarons."}}, "run_times": {"this_property": ["r²SCAN+U single point with band energies, 6 runs (28 atoms, 128 k-points, spin-polarised): from 45 s (bands at 1 k-point) to 3.6 min (bands at 320 k-points) on 16 vCPUs (AMD EPYC), summing to 14 min.", "BoltzTraP2, band interpolation and Boltzmann transport (28 atoms, 4 bands, 567 irreducible k-points): 4 s on 4 vCPUs (Intel Xeon).", "Together these used 3.8 vCPU-hours."]}}